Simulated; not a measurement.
{"material": "P6₃/mmc Ru(0001) on Fm-3m PaN(111)", "family": "joints between two conductors", "design": {"substrate": "PaN", "film": "Ru", "fit": 1}, "method": "One abrupt interface between two stoichiometric slabs in vacuum, at 0 K, with the film strained to the substrate. Indices are on the axes of each space group's standard setting. Each crystal was relaxed beforehand in r²SCAN+rVV10 in VASP. The learned potential PET-MAD ranked its faces and endings, and with D3 chose the arrangement, and but for magnetic metals and some other magnets set the film's thinning and inner displacements and each slab's far face, which DFT holds as they are. r²SCAN+rVV10 in our DFT code (PAW, 480 eV, dipole correction) relaxed up to 6 Å on each side of the interface, and the same atoms of each slab alone, for up to three pairs of endings. The values are those of the pair with the highest work of separation less the cost of its two cuts, which is the potential's less what the bare slabs gain in DFT.", "check_against_measurements": {"summary": "The works were compared with published values for 30 pairs. The 6 pairs of solid elements, whose values rest on estimated surface energies, were 0.27 J/m² off (root mean square), but the 24 of a metal on a carbide, nitride or boride, mostly measured as liquid drops and then raised by 28% (the median by which the solid metals' calculated surface energies exceed their liquids' measured surface tensions), were 1.3 J/m² too high on average, and their differences hardly beat predicting none (1.15 against 1.26 J/m²). The work functions of 41 faces, nearly all of elements, were 0.31 eV off, and 0.11 eV too low on average. Works between other compounds, and the distance, are unchecked. About a fifth of the library was added after this comparison: most of its magnets, ordered alloys and semimetals, every crystal of over 24 atoms, and those with Pr, Nd or a noble gas.", "properties": {"work of separation": {"bar": "missed, with an error in a change of 1.18 J/m², against a bar of 0.45 and 1.44 for predicting no change", "least_change_taken_as_resolved": "1.45 J/m²"}, "contact potential": {"bar": "missed, with an error in a change of 0.41 eV, against a bar of 0.30 and 0.82 for predicting no change", "least_change_taken_as_resolved": "0.45 eV"}}}, "warnings": ["Nothing tests how far the two crystals would react in time, or whether this interface could be grown. Other faces, endings or oxygen contents can give very different values."], "substrate": {"formula": "PaN", "space_group": "Fm-3m", "lattice_lengths_A": [4.935, 4.935, 4.935], "face": "(111)", "cells_in_the_ending": 1, "outer_planes_before_relaxing": "Pa, N at 1.4 Å, Pa at 2.8 Å", "on_the_relaxed_bare_face": "each element's outermost atom lies at a depth of 0.0 Å for Pa and 1.3 Å for N", "bare_work_function_eV": 3.25}, "film": {"formula": "Ru", "space_group": "P6_3/mmc", "lattice_lengths_A": [2.699, 2.699, 4.267], "face": "(0001)", "cells_in_the_ending": 1, "outer_planes_before_relaxing": "Ru, Ru at 2.1 Å", "note": "The lattice lengths are the unstrained crystal's, and the bare levels the strained film's.", "bare_work_function_eV": 5.22}, "fit": "7 cells of Ru(0001) on 4 of PaN(111), with [41-50] along [10-1], in 42.2 Å² and 82 atoms; the film is strained by −2.3% and −2.3% in the plane and +1.2% along its normal", "values": {"work_of_separation_J_per_m2": 5.1, "shortest_distance_across_A": 2.51, "contact_potential_eV": 1.96}, "standard_errors": {}, "definitions": {"work_of_separation_J_per_m2": "The energy to part the interface into two relaxed slabs, with the film still strained.", "shortest_distance_across_A": "The shortest distance between an atom of the substrate and one of the film.", "contact_potential_eV": "The film's work function less the substrate's, on the bare faces that join."}, "search": ["the learned potential PET-MAD, with D3's dispersion, relaxed 32 placings of 2 pairs of endings, and has a work of separation of 5.47 J/m² for this one", "PaN ends, before relaxing and in one cell of its face, in Pa, N at 1.4 Å, Pa at 2.8 Å", "Ru ends, before relaxing and in one cell of its face, in Ru, Ru at 2.1 Å"], "other_endings": [], "bonding": "shortest distance across 2.51 Å (Ru–Pa, the film's atom first); contacts within 1.17 times their covalent radii and 0.7 Å of both atoms' shortest: Ru–Pa 30.8 per nm² at 2.51–3.23 Å", "structure": {"cell_A": [[6.98, 0.0, 0.0], [-3.49, 6.045, 0.0], [0.0, 0.0, 40.32]], "symbols": "N Pa N Pa N Pa N Pa N Pa N Pa N Pa N Pa N Pa N Pa N Pa N Pa N Pa N Pa N Pa N Pa N Pa N Pa N Pa N Pa Ru Ru Ru Ru Ru Ru Ru Ru Ru Ru Ru Ru Ru Ru Ru Ru Ru Ru Ru Ru Ru Ru Ru Ru Ru Ru Ru Ru Ru Ru Ru Ru Ru Ru Ru Ru Ru Ru Ru Ru Ru Ru", "substrate_atoms": 40, "positions_from_the_learned_potential_A": [[3.49, 6.03, 7.44], [0.0, 2.0, 8.31], [1.74, 1.0, 9.96], [-3.48, 6.04, 11.29], [0.0, 2.01, 12.74], [1.74, 1.01, 14.16], [3.47, 6.04, 15.58], [0.01, 2.01, 17.03], [1.73, 1.01, 18.44], [6.95, 0.02, 19.89], [5.24, 3.01, 7.44], [-1.74, 5.02, 8.31], [-0.0, 4.02, 9.96], [-1.73, 3.02, 11.29], [-1.74, 5.04, 12.74], [0.0, 4.03, 14.16], [5.22, 3.03, 15.59], [-1.74, 5.05, 17.03], [-0.02, 4.0, 18.39], [-1.75, 3.03, 19.9], [0.0, 6.03, 7.44], [3.49, 2.0, 8.31], [5.23, 1.0, 9.96], [0.01, 6.04, 11.29], [3.49, 2.01, 12.74], [5.23, 1.01, 14.16], [3.49, 0.01, 15.58], [3.48, 2.02, 17.03], [5.19, 1.04, 18.39], [-0.01, 6.03, 19.88], [1.75, 3.01, 7.44], [1.75, 5.02, 8.31], [3.49, 4.02, 9.96], [1.76, 3.02, 11.29], [1.74, 5.04, 12.74], [3.49, 4.03, 14.16], [1.73, 3.04, 15.58], [1.74, 5.04, 17.04], [3.52, 4.05, 18.39], [1.76, 3.04, 19.88], [2.25, 3.61, 32.88], [0.75, 3.89, 30.8], [2.25, 3.61, 28.63], [0.76, 3.9, 26.48], [2.24, 3.61, 24.32], [0.71, 3.9, 22.11], [-0.24, 2.74, 32.88], [-1.74, 3.03, 30.8], [-0.24, 2.74, 28.63], [-1.74, 3.03, 26.48], [-0.21, 2.73, 24.39], [-1.74, 3.03, 22.39], [1.75, 1.02, 32.88], [0.25, 1.3, 30.8], [1.75, 1.01, 28.63], [0.26, 1.29, 26.48], [1.75, 1.02, 24.32], [0.25, 1.35, 22.08], [4.24, 1.88, 32.88], [2.75, 2.17, 30.8], [4.24, 1.88, 28.63], [2.73, 2.17, 26.48], [4.21, 1.86, 24.39], [2.79, 2.15, 22.07], [6.24, 0.15, 32.88], [4.74, 0.44, 30.8], [6.24, 0.15, 28.63], [4.74, 0.43, 26.48], [6.24, 0.15, 24.31], [4.76, 0.47, 22.12], [-2.24, 4.47, 32.88], [3.24, 4.76, 30.8], [-2.24, 4.47, 28.63], [3.24, 4.76, 26.47], [-2.24, 4.51, 24.4], [3.26, 4.72, 22.13], [0.25, 5.33, 32.88], [-1.24, 5.62, 30.8], [0.25, 5.33, 28.63], [-1.23, 5.63, 26.48], [0.25, 5.34, 24.31], [-1.28, 5.6, 22.08]], "relaxed_positions_A": [[3.49, 6.03, 7.44], [0.0, 2.0, 8.31], [1.74, 1.0, 9.96], [-3.48, 6.04, 11.29], [0.0, 2.01, 12.74], [1.74, 1.01, 14.16], [3.49, 6.04, 15.58], [-0.0, 2.01, 17.01], [1.74, 1.01, 18.42], [6.95, 0.02, 19.84], [5.24, 3.01, 7.44], [-1.74, 5.02, 8.31], [-0.0, 4.02, 9.96], [-1.73, 3.02, 11.29], [-1.74, 5.04, 12.74], [0.0, 4.03, 14.16], [5.23, 3.02, 15.59], [-1.74, 5.04, 17.01], [-0.01, 3.99, 18.41], [-1.75, 3.02, 19.89], [0.0, 6.03, 7.44], [3.49, 2.0, 8.31], [5.23, 1.0, 9.96], [0.01, 6.04, 11.29], [3.49, 2.01, 12.74], [5.23, 1.01, 14.16], [3.49, 0.0, 15.58], [3.49, 2.02, 17.01], [5.2, 1.03, 18.41], [-0.01, 6.02, 19.84], [1.75, 3.01, 7.44], [1.75, 5.02, 8.31], [3.49, 4.02, 9.96], [1.76, 3.02, 11.29], [1.74, 5.04, 12.74], [3.49, 4.03, 14.16], [1.74, 3.02, 15.58], [1.74, 5.04, 17.01], [3.53, 4.05, 18.41], [1.77, 3.04, 19.84], [2.25, 3.61, 32.93], [0.76, 3.89, 30.85], [2.25, 3.61, 28.69], [0.76, 3.9, 26.52], [2.24, 3.6, 24.38], [0.7, 3.91, 22.18], [-0.24, 2.74, 32.93], [-1.74, 3.03, 30.85], [-0.24, 2.74, 28.69], [-1.74, 3.03, 26.52], [-0.22, 2.73, 24.43], [-1.74, 3.03, 22.39], [1.76, 1.02, 32.93], [0.26, 1.3, 30.85], [1.76, 1.01, 28.69], [0.26, 1.29, 26.52], [1.75, 1.01, 24.39], [0.26, 1.36, 22.12], [4.25, 1.88, 32.93], [2.75, 2.17, 30.85], [4.25, 1.88, 28.69], [2.74, 2.17, 26.52], [4.22, 1.87, 24.43], [2.8, 2.13, 22.11], [6.24, 0.15, 32.93], [4.75, 0.44, 30.85], [6.24, 0.15, 28.69], [4.75, 0.43, 26.52], [6.24, 0.14, 24.37], [4.78, 0.47, 22.19], [-2.23, 4.47, 32.93], [3.25, 4.76, 30.85], [-2.23, 4.47, 28.69], [3.24, 4.75, 26.52], [-2.23, 4.49, 24.43], [3.25, 4.7, 22.19], [0.26, 5.33, 32.93], [-1.24, 5.62, 30.85], [0.26, 5.33, 28.69], [-1.23, 5.63, 26.52], [0.26, 5.34, 24.38], [-1.29, 5.59, 22.1]], "largest_force_eV_per_A": 0.035}, "run_times": ["structure search with the learned potential PET-MAD and D3 (82 atoms): 174 s on 16 vCPUs (AMD EPYC).", "r²SCAN+rVV10 relaxation of a slab in our DFT code, 2 runs (40 to 82 atoms): 476 to 2,512 s each on 16 vCPUs (AMD EPYC).", "r²SCAN+rVV10 single point of a slab in our DFT code, 2 runs (40 to 82 atoms): 239 to 1,978 s each on 16 vCPUs (AMD EPYC).", "r²SCAN+rVV10 relaxation of a slab in our DFT code (42 atoms): 86 s on 16 vCPUs (AMD EPYC).", "r²SCAN+rVV10 single point of a slab in our DFT code (42 atoms): 65 s on 16 vCPUs (AMD EPYC)."]}